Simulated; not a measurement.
{"subject": "Diffusion of one Y adatom on bare cubic TaN(100), distorted", "series": ["Adatoms on bare cubic TaN(100), distorted, in which the adatom changes", "Y adatoms on bare faces of compounds and semiconductors, in which the substrate changes"], "substrate": "The cell has Ta₄₈N₄₈ and one adatom, in 12.41 × 12.41 Å at 90°, and is 20.4 Å high. The slab was cut from the bulk crystal, with 3 atomic layers. The lowest is held at the bulk's places. The best arrangements from annealing with the learned potential PET-MAD-S were at most 0.01 eV lower in DFT. Its lattice constants are r²SCAN+rVV10's. Real cubic TaN has vacancies. This perfect, thin slab distorts, which in r²SCAN+rVV10 lifts one top N in four and lowers the energy by about 0.17 eV for each top Ta. That pattern is this cell's, not a measured one, and another functional or an adsorbate can change it. The clean slab was relaxed in each semilocal method, also from one random shake, which found nothing lower by over 0.02 eV.", "method": {"rev-vdW-DF2": "Plane-wave PAW in the DFT code, with a cutoff of 510 eV (the middle of a smooth one), 3 × 3 k-points centred on Γ, Gaussian smearing of 0.15 eV extrapolated to zero, and a dipole correction. Spin is collinear, with a free moment. Each site and saddle is converged to 0.03 eV/Å on DFT's own forces, and each saddle's DFT curvature along its path is negative or nearly zero, unless a doubt says otherwise. Forces had an SCF tolerance of 1e-6 eV an atom, which is looser than the default. Each energy had the default, and the program's search for lower electronic states. In a magnetic slab that search keeps the order of the slab's moments.", "r²SCAN+rVV10": "Converged in the same way in the same cell, with a cutoff of 510 eV. rev-vdW-DF2's points didn't give its barriers, so it had a search of its own, from those paths.", "RPBE": "Converged in the same way in the same cell, with a cutoff of 510 eV. Its points began at rev-vdW-DF2's, and it had no search of its own for other sites or paths.", "search": "The learned potential PET-MAD-S v1.6.0 and then PET-OMat-S v1.0.0, corrected to this case's 182 rev-vdW-DF2 points, proposed the structures. From 21 unlike places it found 16 sites and traced 19 paths between sites. Exchange with the surface's atoms isn't covered. Every energy here is DFT's, but which sites a saddle joins, and the stability of each point in other directions, rest on that corrected potential.", "left_out": "The energies have no zero-point or thermal part, and no spin–orbit coupling. The cell is neutral, and the surface has no defects but those named."}, "known_errors": ["Against 87 measured barriers on flat faces, mostly of metals, r²SCAN+rVV10's median error is 26% (0.08 eV), more often too high than too low, which misses our mark of 20%. Between cases that share an adatom or a substrate and differ by over 0.1 eV, it has the right order in 169 of 186 pairs, with a mean error of 47% of the mean difference. The measurements have errors too, and those of different laboratories sometimes differ severalfold. Only 9 of them aren't on metals (Ge(001), Si(001), TiO2(110), graphene), and there the median error is 31% (0.09 eV), or 26% in PBEsol.", "Against 26 measured adsorption energies of metal atoms, nearly all on metals, r²SCAN+rVV10's median error is 26% (0.53 eV; always guessing the measured median gives 15%), and it binds too strongly in 21. That misses our mark of 10%.", "A harder search from other starts, begun on another potential, was made for 19 random cases of this sort (4 slower ones, on the less symmetric faces above all, had not ended, and may do worse). It changed 1 of 18 barriers by over 0.03 eV (+0.12 eV), and 3 more had a value in only one of the searches. Rearranged structures are only met by chance, and it met one over 0.1 eV below the usual search's lowest in 4 of those cases. In one its lowest site was 0.1 eV (3%) lower.", "Thicker or wider slabs of this sort weren't tried with an adatom."], "meanings": "An adsorption energy is from the clean slab and the free atom, and is negative where the atom binds. A barrier for hopping is the highest saddle on the lowest route that was found from the adatom's lowest site to a copy of it, less that site's energy. A structure counts as rearranged, and not as a site, if an atom of the slab has left its place, or if the adatom lies over 2 Å below where it would touch the slab from above (by covalent radii).", "doubts": ["Some of these results are doubtful; see the notes after them."], "energies_eV": {"barrier for hopping, in the easiest direction": {"rev-vdW-DF2": 0.516, "r²SCAN+rVV10": 0.585, "RPBE": 0.417}, "barrier for hopping, in any other direction": {"rev-vdW-DF2": 0.536, "r²SCAN+rVV10": 0.669, "RPBE": 0.466}, "adsorption energy": {"rev-vdW-DF2": -3.857, "r²SCAN+rVV10": -3.857, "RPBE": -3.062}}, "agreement_between_methods": ["The barrier for hopping spans 0.168 eV among these 3 methods, or 33% of their mean size.", "The adsorption energy spans 0.795 eV among these 3 methods, or 22% of their mean size.", "They agree on the sign of each energy that more than one of them gives."], "routes_in_rev-vdW-DF2": {"barrier for hopping, in the easiest direction": "On the corrected potential the route has 10 moves, of 3.1, 1.3, 0.1, 0.2, 1.5, 1.4, 0.2, 0.1, 1.4 and 3.1 Å, and advances by (0.0, 6.2) Å. A move of under 0.3 Å is the surface's own rearrangement, such as a dimer's flip.", "barrier for hopping, in any other direction": "On the corrected potential the route has 5 moves, of 3.1, 3.1, 1.3, 1.8 and 3.1 Å, and advances by (12.4, 0.0) Å."}, "sites_and_saddles_in_rev-vdW-DF2": {"lowest site": {"nearest_neighbours_A": "1 N at 2.15, 2 Ta at 3.21, 2 Ta at 3.22", "height_over_the_clean_slab's_outermost_atom_A": 1.73, "most_displaced_atom_of_the_slab": "N, by 0.19 Å", "adatom's_Bader_charge_e": 0.99, "adatom's_Hirshfeld_moment_muB": 0.0, "change_in_the_work_function_eV": -0.41, "atoms_around_the_adatom_A": "Y 0.00 0.00 0.00; N -0.02 0.00 -2.15; Ta -1.69 -1.66 -2.17; Ta -1.69 1.66 -2.17; Ta 1.68 1.68 -2.17; Ta 1.68 -1.68 -2.17; N 3.08 0.00 -1.92; N -3.15 0.00 -1.95; N 0.00 3.13 -2.04; N 0.00 -3.13 -2.04"}, "saddle of the hop in the easiest direction": {"energy_over_the_lowest_site_eV": 0.516, "nearest_neighbours_A": "1 N at 2.29, 1 N at 2.81, 2 Ta at 2.92", "height_over_the_clean_slab's_outermost_atom_A": 1.87, "most_displaced_atom_of_the_slab": "Ta, by 0.21 Å", "adatom's_Bader_charge_e": 1.0, "adatom's_Hirshfeld_moment_muB": 0.0, "change_in_the_work_function_eV": -0.42, "adatom's_rough_share_of_the_motion_along_the_path": 0.9, "atoms_around_the_adatom_A": "Y 0.00 0.00 0.00; N 1.13 0.00 -1.99; N -1.84 0.00 -2.12; Ta -0.33 1.74 -2.33; Ta -0.33 -1.74 -2.33; Ta 2.74 -1.50 -2.33; Ta 2.75 1.50 -2.33; N 1.27 3.13 -2.02; N 1.27 -3.13 -2.02"}, "saddle of the hop in another direction": {"energy_over_the_lowest_site_eV": 0.536, "nearest_neighbours_A": "1 N at 2.31, 1 N at 2.79, 2 Ta at 2.89", "height_over_the_clean_slab's_outermost_atom_A": 1.85, "most_displaced_atom_of_the_slab": "Ta, by 0.19 Å", "adatom's_Bader_charge_e": 0.98, "adatom's_Hirshfeld_moment_muB": 0.0, "change_in_the_work_function_eV": -0.43, "adatom's_rough_share_of_the_motion_along_the_path": 0.9, "atoms_around_the_adatom_A": "Y 0.00 0.00 0.00; N -1.17 0.00 -1.99; N 1.85 0.00 -2.09; Ta 0.34 1.72 -2.30; Ta 0.34 -1.72 -2.30; N -1.19 -3.15 -1.90; N -1.19 3.15 -1.91; Ta -2.69 1.64 -2.34; Ta -2.69 -1.64 -2.33"}, "other site 1": {"energy_over_the_lowest_site_eV": 0.378, "nearest_neighbours_A": "1 N at 2.41, 1 N at 2.42, 2 Ta at 2.86", "height_over_the_clean_slab's_outermost_atom_A": 1.82, "most_displaced_atom_of_the_slab": "Ta, by 0.25 Å", "adatom's_Bader_charge_e": 1.03, "adatom's_Hirshfeld_moment_muB": 0.0, "change_in_the_work_function_eV": -0.47, "atoms_around_the_adatom_A": "Y 0.00 0.00 0.00; N -0.01 -1.49 -1.90; N 0.02 1.50 -1.90; Ta -1.71 0.07 -2.29; Ta 1.71 -0.06 -2.29; N -3.13 -1.57 -2.13; N 3.13 1.58 -2.14; N 3.16 -1.60 -2.13; Ta 1.49 -3.11 -2.30; N -3.17 1.61 -2.14; Ta -1.44 -3.15 -2.28; Ta -1.49 3.12 -2.30; Ta 1.44 3.16 -2.28"}, "other site 2": {"energy_over_the_lowest_site_eV": 0.416, "nearest_neighbours_A": "1 N at 2.27, 1 N at 2.49, 2 Ta at 2.89", "height_over_the_clean_slab's_outermost_atom_A": 1.9, "most_displaced_atom_of_the_slab": "N, by 0.44 Å", "adatom's_Bader_charge_e": 1.07, "adatom's_Hirshfeld_moment_muB": 0.0, "change_in_the_work_function_eV": -0.46, "atoms_around_the_adatom_A": "Y 0.00 0.00 0.00; N 1.74 0.00 -1.46; N -1.32 0.00 -2.12; Ta 0.29 -1.64 -2.36; Ta 0.29 1.64 -2.36; Ta -2.97 -1.48 -2.34; Ta -2.98 1.48 -2.34; N -1.33 -3.14 -2.29; N -1.32 3.14 -2.29; N 1.82 -3.13 -2.04; N 1.82 3.13 -2.04"}}, "in_the_other_searches": {"r²SCAN+rVV10": {"lowest site": {"nearest_neighbours_A": "1 N at 2.15, 1 Ta at 3.20, 2 Ta at 3.21, 1 Ta at 3.22", "size_of_the_adatom's_moment_muB": 0.12}, "saddle of the easiest hop": {"nearest_neighbours_A": "1 N at 2.25, 1 N at 2.43, 1 Ta at 2.86, 1 Ta at 2.87", "size_of_the_adatom's_moment_muB": 0.05}}}, "clean_surface": {"work_function_eV": {"rev-vdW-DF2": 3.69, "r²SCAN+rVV10": 3.33, "RPBE": 3.24}, "top_layer's_d_band_centre_from_the_Fermi_level_eV": {"rev-vdW-DF2": {"Ta": 0.46}}, "largest_Hirshfeld_moment_of_an_atom_muB": {"rev-vdW-DF2": 0.0, "r²SCAN+rVV10": 0.34, "RPBE": 0.0}}, "free_atom": {"moment_muB": {"rev-vdW-DF2": 1.0, "r²SCAN+rVV10": 1.0, "RPBE": 1.0}}, "notes_on_the_results": {"doubts": ["r²SCAN+rVV10 converged on a lower saddle than the one given, which the search's last paths don't include, so it may have missed a lower route.", "On the corrected potential, an endless route that avoids the lowest site has its top above that site by only 0.45 eV in rev-vdW-DF2. So diffusion over long distances may need less than the barrier here, which includes leaving that site.", "The search met a structure in which the atom has gone beneath the surface, or displaced or reacted with its atoms, and which is 0.69 eV lower in r²SCAN+rVV10. So any barriers are those of a metastable adatom, and the barrier to that structure, which wasn't calculated, may be lower.", "In r²SCAN+rVV10 a path between sites that is lower than the hop leads down into a rearranged structure, on the corrected potential. It wasn't counted as a hop, so the atom may well sink or react before it hops, and no rates are given.", "The clean slab is magnetic in r²SCAN+rVV10 (up to 0.34 μB on an atom), but not in rev-vdW-DF2 and RPBE. That magnetism may be an error of the functional, which its values then carry."]}, "run_times": ["r²SCAN+rVV10 relaxation of a clean slab (96 atoms): 7,028 s on 16 vCPUs (AMD EPYC).", "rev-vdW-DF2 relaxation of a clean slab, 2 runs (96 atoms): 578 to 790 s each on 16 vCPUs (AMD EPYC).", "search for sites and paths on the learned potential PET-MAD-S v1.6.0 (97 atoms): 507 s on 8 vCPUs (Intel Xeon).", "rev-vdW-DF2 single points that steer the search in the DFT code, 32 runs (97 atoms): 14 to 37 s each on one H100.", "search for sites and paths on the learned potential PET-OMat-S v1.0.0, corrected to the DFT points so far, 27 runs (97 atoms): 328 to 5,839 s each on 16 vCPUs (AMD EPYC, Intel Xeon).", "rev-vdW-DF2 points that settle a minimum, and its search for lower states, in the DFT code, 5 runs (97 atoms): 74 to 112 s each on one H100.", "rev-vdW-DF2 points that settle a saddle, and its search for lower states, in the DFT code, 16 runs (97 atoms): 81 to 176 s each on one H100.", "rev-vdW-DF2 single point of a clean slab, with the search for lower states, in the DFT code (96 atoms): 542 s on 16 vCPUs (AMD EPYC).", "rev-vdW-DF2 states of a free atom in the DFT code (1 atoms): 54 s on 8 vCPUs (AMD EPYC 9755).", "rev-vdW-DF2 single points for the adatom's vibrations in the DFT code, 3 runs (97 atoms): 33 to 43 s each on one H100.", "r²SCAN+rVV10 single point of a clean slab, with the search for lower states, in the DFT code (96 atoms): 89 s on one H100.", "r²SCAN+rVV10 states of a free atom in the DFT code (1 atoms): 197 s on 8 vCPUs (Intel Xeon).", "r²SCAN+rVV10 points that settle a minimum, and its search for lower states, in the DFT code, 11 runs (97 atoms): 183 to 401 s each on one H100.", "r²SCAN+rVV10 points that settle a saddle, and its search for lower states, in the DFT code, 57 runs (97 atoms): 98 to 1,053 s each on one H100.", "search for sites and paths on the learned potential PET-OMat-S v1.0.0, corrected to the DFT points so far (97 atoms): 4,509 s on 8 vCPUs (AMD EPYC).", "r²SCAN+rVV10 single points that steer the search in the DFT code, 66 runs (97 atoms): 37 to 141 s each on one H100.", "RPBE relaxation of a clean slab, 2 runs (96 atoms): 728 to 980 s each on 16 vCPUs (AMD EPYC).", "RPBE single point of a clean slab, with the search for lower states, in the DFT code (96 atoms): 894 s on 16 vCPUs (AMD EPYC).", "RPBE states of a free atom in the DFT code (1 atoms): 54 s on 8 vCPUs (Intel Xeon).", "RPBE points that settle a minimum, and its search for lower states, in the DFT code, 2 runs (97 atoms): 136 to 186 s each on one H100.", "RPBE points that settle a saddle, and its search for lower states, in the DFT code, 6 runs (97 atoms): 126 to 611 s each on one H100."]}